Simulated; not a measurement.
{"reaction": "GeCl3(NH2) → GeCl3 + NH2", "what": "Loss of NH2 from aminotrichlorogermane as a radical, in the gas", "ligands": {"NH2": "amido"}, "about": "Each species is calculated as one uncharged molecule in vacuum, in its lowest form found, whatever its form in a real solid, liquid or vapour. Molecules are chosen to fill series, and some have never been made.", "series": ["Loss of NH2 from MCl3(NH2) as a radical, in the gas", "Loss of X from GeCl3X as a radical, in the gas", "Loss of NH2 from Ge(NH2)Z3 as a radical, in the gas", "Loss of NH2 from Ge(NH2)ₙCl₄₋ₙ as a radical, in the gas"], "method": {"program": "The DFT code, in Gaussian basis sets, with all electrons and scalar relativity (X2C).", "structures": "Shapes, conformers and spins were searched with the learned potential OrbMol-v2. The lowest few of each spin were then relaxed in PBE0-D3(BJ), which also gave the harmonic vibrations. That used x2c-TZVPPall on C and H, and the energies' basis on other atoms.", "energies": "Single points on those structures, each with a search for lower electronic states, in x2c-TZVPPall (quadruple zeta from K on) with added diffuse functions, and with no counterpoise correction. Open shells are unrestricted, and so is a singlet where that lowers it. Each species has the spin that is lowest in ωB97M-V, which is the main method. ωB97M(2) is a double hybrid.", "CCSD(T)": "On restricted Hartree–Fock orbitals, in x2c-TZVPPall, plus MP2's change on going to x2c-QZVPPall with added diffuse functions. Hf to Hg instead have cc-pwCVTZ-PP and cc-pwCVQZ-PP, with core potentials. The valence is correlated, with any shells just under it, and the rest is frozen. It isn't extrapolated to a complete basis.", "thermal_terms": "An ideal gas at 1 bar, of rigid rotors with PBE0-D3(BJ)'s unscaled harmonic vibrations. The entropy of modes under about 100 cm⁻¹ is damped by Grimme's formula. Only one conformer counts, so entropies and free energies of floppy molecules are rough. All the methods share these terms, and the spin–orbit shift.", "charges_and_bond_orders": "Intrinsic charges and spin populations come from the DFT code's own form of intrinsic atomic orbitals, and bond orders are Wiberg–Mayer indices in similar orbitals.", "spin_orbit_coupling": "Only degenerate radicals' first-order lowering is counted, from their PBE0 orbitals, or for a free atom from the DFT code's built-in PBE atom."}, "check_against_measurements": "This reaction counts as unchecked, as the check had too few cases like it. On 36 measured main-group bond enthalpies (nearly all to H, halogens or alkyls, and none of them to Ga or In), ωB97M-V is off by a mean of 10 kJ/mol (3.1%), and passes the marks that were set beforehand.", "check_of_the_search": "Of 139 random reactions that were searched again, with 2.5 times the effort and other random starts, 0 of 263 species and 2 of 32 saddles came out over 4 kJ/mol lower. The largest fall in a barrier was 41 kJ/mol (13%). The reaction enthalpies moved by a mean of 0.1 kJ/mol (0.04%). That leaves out 1 whose repeat hadn't ended.", "products_less_reactants": {"enthalpy_at_298_K_kJ_per_mol": {"ωB97M-V": 347.5, "PBE0-D3(BJ)": 336.6, "r²SCAN-D4": 324.1, "ωB97M(2)": 360.3, "CCSD(T)": 357.2}, "agreement": "The 5 values agree on its sign. They span 36 kJ/mol, or 10% of ωB97M-V's.", "its_parts_kJ_per_mol": {"ωB97M-V electronic energy": 362.2, "spin–orbit shift": 0.0, "PBE0-D3(BJ) zero-point energy": -19.3, "heating to 298 K": 4.7}, "PBE0-D3(BJ)_entropy_at_298_K_J_per_mol_K": 157, "ωB97M-V_Gibbs_energy_at_1_bar_kJ_per_mol": {"298 K": 301, "500 K": 269, "700 K": 237}, "D3(BJ)_dispersion's_part_of_PBE0's_value_kJ_per_mol": 6.8}, "the_broken_bond_in_PBE0-D3(BJ)": {"ligand": "NH2", "distances_Å": {"Ge–N": 1.799}, "bond_order": 0.92, "relaxed_force_constant_N_per_m": 350, "ligand's_intrinsic_charge_e": -0.27, "ligand's_Bader_charge_e": -0.45, "electronic_energy_to_part_the_unrelaxed_fragments_kJ_per_mol": 355, "their_relaxation_afterwards_kJ_per_mol": {"the rest": -2, "the ligand": -3}}, "ceilings_on_the_rate": {"method": "A rough ceiling, as no path was searched: the equilibrium constant, times the rate at which the two products would rejoin if every collision of hard spheres 5 Å across did so, and at most kT/h. A barrier to rejoining, a change of spin or the need to line up makes the real rate lower, perhaps by powers of ten. It's the forward rate alone, in the high-pressure limit, so a small molecule at a reactor's pressure can be far slower, and a surface far faster. The rates aren't checked against measurements, and an error of 10 kJ/mol changes one 8-fold at 300 °C. The methods share their entropies, whose error can be tenfold too, and isn't in the spread.", "200 °C": {"log10_of_the_rate_per_s": {"ωB97M-V": -20.1, "PBE0-D3(BJ)": -18.9, "r²SCAN-D4": -17.5, "ωB97M(2)": -21.5, "CCSD(T)": -21.2}, "spread_across_methods_in_powers_of_ten": 4.0, "in_ωB97M-V": {"set_by": "the products' parting", "ΔH_kJ_per_mol": 347, "log10_of_the_prefactor_of_exp(−ΔH/RT)_per_s": 18.2}}, "300 °C": {"log10_of_the_rate_per_s": {"ωB97M-V": -13.5, "PBE0-D3(BJ)": -12.5, "r²SCAN-D4": -11.3, "ωB97M(2)": -14.6, "CCSD(T)": -14.4}, "spread_across_methods_in_powers_of_ten": 3.3, "in_ωB97M-V": {"set_by": "the products' parting", "ΔH_kJ_per_mol": 346, "log10_of_the_prefactor_of_exp(−ΔH/RT)_per_s": 18.1}}, "400 °C": {"log10_of_the_rate_per_s": {"ωB97M-V": -8.8, "PBE0-D3(BJ)": -8.0, "r²SCAN-D4": -7.0, "ωB97M(2)": -9.8, "CCSD(T)": -9.6}, "spread_across_methods_in_powers_of_ten": 2.8, "in_ωB97M-V": {"set_by": "the products' parting", "ΔH_kJ_per_mol": 345, "log10_of_the_prefactor_of_exp(−ΔH/RT)_per_s": 18.0}}}, "species": [{"species": "GeCl3(NH2)", "name": "aminotrichlorogermane", "formula": "H2Cl3GeN", "spin": "singlet", "starts_relaxed": {"by the learned potential": 24, "by DFT, until clearly higher": 4}, "in_PBE0-D3(BJ)": {"bonds_to_the_centre": [{"ligand": "Cl", "count": 1, "distances_Å": {"Ge–Cl": 2.138}, "bond_order": 0.84, "relaxed_force_constant_N_per_m": 249, "ligand's_intrinsic_charge_e": -0.31}, {"ligand": "Cl", "count": 2, "distances_Å": {"Ge–Cl": 2.12}, "bond_order": 0.89, "relaxed_force_constant_N_per_m": 270, "ligand's_intrinsic_charge_e": -0.28}, {"ligand": "NH2", "count": 1, "distances_Å": {"Ge–N": 1.799}, "bond_order": 0.92, "relaxed_force_constant_N_per_m": 350, "ligand's_intrinsic_charge_e": -0.27}], "angles_degrees": {"Cl–Ge–Cl": [107, 111], "Cl–Ge–N": [108, 115]}, "centre's_charge_e": {"intrinsic": 1.14, "Bader": 2.05}, "dipole_moment_D": 2.3, "highest_filled_level_eV": -8.66, "orbital_gap_eV": 7.01, "zero_point_energy_kJ_per_mol": 79.5, "entropy_at_298_K_J_per_mol_K": 373, "strongest_harmonic_infrared_bands_[cm⁻¹,km/mol]": [[434, 72], [451, 86], [574, 190], [3555, 37], [3656, 36]], "atoms_Å": "Ge 0.000 0.000 0.000; Cl -0.791 1.861 -0.691; Cl 0.526 0.261 2.037; Cl 1.718 -0.424 -1.166; N -1.116 -1.406 -0.116; H -1.947 -1.304 0.452; H -1.380 -1.628 -1.067"}}, {"species": "GeCl3", "name": "germanium trichloride", "formula": "Cl3Ge", "spin": "doublet", "⟨S²⟩_in_ωB97M-V": 0.754, "starts_relaxed": {"by the learned potential": 16, "by DFT, until clearly higher": 3}, "in_PBE0-D3(BJ)": {"bonds_to_the_centre": [{"ligand": "Cl", "count": 3, "distances_Å": {"Ge–Cl": 2.149}, "bond_order": 0.96, "relaxed_force_constant_N_per_m": 230, "ligand's_intrinsic_charge_e": -0.26}], "angles_degrees": {"Cl–Ge–Cl": [109]}, "centre's_charge_e": {"intrinsic": 0.78, "Bader": 1.49}, "centre's_intrinsic_spin_population": 0.59, "dipole_moment_D": 1.15, "highest_filled_level_eV": -7.64, "orbital_gap_eV": 2.95, "zero_point_energy_kJ_per_mol": 9.8, "entropy_at_298_K_J_per_mol_K": 336, "strongest_harmonic_infrared_bands_[cm⁻¹,km/mol]": [[128, 3], [162, 4], [379, 9], [418, 183]], "atoms_Å": "Ge 0.000 0.000 0.000; Cl 1.586 -1.138 -0.899; Cl 0.638 2.044 0.179; Cl -0.378 -0.783 1.965"}}, {"species": "NH2", "name": "aminyl radical", "formula": "H2N", "smiles": "[NH2]", "spin": "doublet", "⟨S²⟩_in_ωB97M-V": 0.753}], "run_times": ["search over shapes, conformers and spins, with the learned potential OrbMol-v2, 3 runs (3 to 7 atoms): 13 to 31 s each on 4 vCPUs (AMD EPYC).", "PBE0-D3(BJ) relaxations and vibrations, in the DFT code, 3 runs (3 to 7 atoms): 11 to 306 s each on 4 vCPUs (AMD EPYC).", "single points in four functionals, with PBE0's charges and bond orders, in the DFT code, 3 runs (3 to 7 atoms): 13 to 87 s each on 4 vCPUs (AMD EPYC).", "CCSD(T) in a triple-zeta basis, and MP2 in a quadruple-zeta one, in the DFT code, 2 runs (4 to 7 atoms): 36 to 48 s each on 8 vCPUs (AMD EPYC).", "CCSD(T) in a triple-zeta basis, and MP2 in a quadruple-zeta one, in the DFT code (3 atoms): 6 s on 4 vCPUs (AMD EPYC).", "PBE0-D3(BJ) single points of the two unrelaxed fragments, in the DFT code (4 atoms): 7 s on 4 vCPUs (AMD EPYC)."]}